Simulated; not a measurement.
{"formula": "Ba2MgMoO6", "space_group": "Fm-3m", "property": "relaxed structure and formation energy", "method": {"name": "r²SCAN", "program": "dft", "known_error": "On oxides and halides in our tests, it missed measured formation enthalpies by 0.07 eV per atom and volumes by 1% on average. Its competing phases and elements may have used any of our builds. Put on one zero, their energies agreed within 0.13 meV per atom in nine of ten, but about one magnetic run in fifty ended in another state."}, "notes": ["A learned potential took the relaxation's first steps, and DFT finished it. No distortion of lower symmetry was looked for, except any that an order of spins or orbitals brings, so the crystal may be unstable against one.", "The hull is built from a list of measured and predicted phases of these elements, in the same method. Most of those were relaxed by a learned potential and then loosely by DFT, which in a few left the potential's cell as it was.", "In our tests the cohesive energies of 22 transition metals missed by 0.4 eV per atom on average, and a compound carries its elements' errors in proportion.", "The formation energy is relative to bcc Ba, hcp Mg, bcc Mo and O₂ molecules.", "Our list of phases has no other structure of this formula, so none was compared.", "The relaxed crystal is itself among the listed phases, one from the Materials Project.", "The gap in r²SCAN is typically 20 to 30% too narrow, by our tests."], "structure": {"cell": {"a": 8.098}, "sites": [["Ba", "8c", 0.25, 0.25, 0.25], ["Mg", "4a", 0, 0, 0], ["Mo", "4b", 0.5, 0.5, 0.5], ["O", "24e", 0.2618, 0, 0]], "relaxed_in": "r²SCAN", "before_relaxation": {"source": "a calculated one from the Materials Cloud three-dimensional crystals database, as copied in the data set Massive Atomic Diversity", "space_group": "Fm-3m", "cell": {"a": 8.066}, "sites": [["Ba", "8c", 0.25, 0.25, 0.25], ["Mg", "4a", 0, 0, 0], ["Mo", "4b", 0.5, 0.5, 0.5], ["O", "24e", 0.261, 0, 0]]}}, "values": {"formation_energy_eV_per_atom": -2.891, "energy_above_hull_meV_per_atom": 0, "cohesive_energy_eV_per_atom": 5.74, "band_gap_eV": 2.5, "gap_is_direct": false, "least_direct_gap_eV": 2.55, "density_g_per_cm3": 6.14, "volume_Å3_per_atom": 13.27, "magnetic_order": "none", "dimensions_of_bonding": 3, "is_polar": false, "nearest_neighbours_Å": {"Mo–O": 1.93, "Mg–O": 2.12, "Ba–O": 2.86}, "neighbours": {"Ba": "12 O at 2.86 Å [BaO₁₂ cuboctahedron]", "Mg": "6 O at 2.12 Å [MgO₆ octahedron]", "Mo": "6 O at 1.93 Å [MoO₆ octahedron]", "O": "1 Mo at 1.93 Å, 1 Mg at 2.12 Å and 4 Ba at 2.86 Å"}, "shortest_distances_of_other_pairs_Å": {"Ba–Mg": 3.51, "Ba–Mo": 3.51}, "lowest_mixture_of_other_formulas": [{"formula": "Ba2MoO5", "space_group": "Pna2_1", "share_of_atoms": 0.8, "formation_energy_eV_per_atom": -2.823, "structure_is_by_analogy": true}, {"formula": "MgO", "space_group": "Fm-3m", "share_of_atoms": 0.2, "formation_energy_eV_per_atom": -2.973, "structure_is_from": "the Materials Project"}], "energy_above_that_mixture_meV_per_atom": -38}, "measured": ["Measured: band gap 2.7 eV (powder, diffuse reflectance)."], "notes_on_the_results": {"notes": ["Through its 12 O, Ba shares faces with 6 Ba, 4 Mg and 4 Mo, and corners with 12 Ba. Through its 6 O, Mg shares faces with 8 Ba, and corners with 6 Mo. Through its 6 O, Mo shares faces with 8 Ba, and corners with 6 Mg.", "No moments survive from a start with parallel spins.", "The band gap is indirect, from Γ to X. The least direct gap lies at X."]}, "run_times": {"relaxation_and_ground_state": ["r²SCAN single point, 2 runs (10 atoms): 5 s (4×4×4 k-mesh, spin-polarised) and 6 s (7×7×7 k-mesh) on 4 vCPUs (Intel Xeon).", "r²SCAN relaxation (10 atoms, 4×4×4 k-mesh, 4 steps): 7 s on 4 vCPUs (Intel Xeon 6975P-C).", "r²SCAN single point with band energies, 3 runs (10 atoms, 4×4×4 k-mesh): from 4 s (bands at 6 k-points) to 7 s (bands at 33 k-points) on 4 vCPUs, summing to 16 s.", "Together these used 2.3 vCPU-minutes."]}}